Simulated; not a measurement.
{"formula": "Y4Zn5Ge6", "space_group": "Cmc2_1", "property": "plasma frequency and Fermi velocity", "method": {"name": "r²SCAN", "program": "The DFT code and BoltzTraP2 26.3.1", "known_error": "In our tests on 28 metals, its plasma frequencies missed the measured ones by 13% in the median and were mostly too high, most of all in the magnets Fe and FeSn, at 1.7 and 2.6 times the measured."}, "notes": ["BoltzTraP2 interpolated the bands from 9328 irreducible k-points. The sums over the Fermi surface are at 300 K, without spin–orbit coupling. The plasma frequency is Drude's, unscreened. All electrons are taken to have one mean free path λ, which isn't calculated. Correlations that make electrons heavier are left out."], "caution": "Some of these results are doubtful; see the notes after them.", "values": {"plasma_frequency_eV": 1.32, "rms_fermi_velocity_1e5_m_per_s": 4.07, "resistivity_times_mean_free_path_1e-16_ohm_m2": 125, "lowest_plasma_frequency_eV": 0.96, "highest_plasma_frequency_eV": 1.57, "resistivity_times_mean_free_path_along_best_axis_1e-16_ohm_m2": 92.4, "resistivity_times_mean_free_path_along_worst_axis_1e-16_ohm_m2": 217}, "structure": {"cell": {"a": 4.215, "b": 18.499, "c": 15.298}, "sites": [["Y", "4a", 0, 0.0173, 0], ["Y", "4a", 0, 0.0318, 0.2618], ["Y", "4a", 0, 0.1693, 0.8037], ["Y", "4a", 0, 0.1762, 0.4448], ["Zn", "4a", 0, 0.1509, 0.1267], ["Zn", "4a", 0, 0.2996, 0.1249], ["Zn", "4a", 0, 0.3456, 0.7715], ["Zn", "4a", 0, 0.3506, 0.4808], ["Zn", "4a", 0, 0.4339, 0.1832], ["Ge", "4a", 0, 0.114, 0.6181], ["Ge", "4a", 0, 0.2213, 0.9879], ["Ge", "4a", 0, 0.2258, 0.2636], ["Ge", "4a", 0, 0.4315, 0.9036], ["Ge", "4a", 0, 0.4331, 0.6287], ["Ge", "4a", 0, 0.4398, 0.3535]], "relaxed_in": "r²SCAN", "starting_structure": "a calculated one from the Materials Project"}, "ground_state": {"method": "r²SCAN", "program": "dft", "energy_above_hull_meV_per_atom": 0, "magnetic_order": "none"}, "notes_on_the_results": {"notes": ["The plasma frequency is 1.57 eV along a, 1.34 along c and 0.96 along b, with a root mean square of 1.32. On their own k-mesh, these sums have 0.080 states per eV and atom at the Fermi level.", "The resistivity times λ is 92.4 × 10⁻¹⁶ Ω m² along a, 116 along c and 217 along b, with a harmonic mean of 125.", "In this method it has few carriers, whose number rests on a slight overlap of the bands, so these figures are only rough.", "The remaining notes are on the crystal's structure and ground state.", "The ground state's bands, in r²SCAN, touch or overlap only slightly, and that functional can close a real gap."]}, "run_times": {"this_property": ["r²SCAN single point with band energies, 25 runs (30 atoms, 96 k-points): from 59 s (bands at 44 k-points) to 14 min (bands at 1,036 k-points) on 16 vCPUs (AMD EPYC), summing to 3.2 h.", "BoltzTraP2, band interpolation and Boltzmann transport, 5 runs (30 atoms, 7 bands): from 2 s (88 irreducible k-points) to 10 s (1,265 irreducible k-points) on 4 vCPUs (AMD EPYC), summing to 23 s.", "BoltzTraP2, band interpolation and Boltzmann transport, 2 runs (30 atoms, 7 bands): 39 s (3,440 irreducible k-points) and 6.4 min (9,328 irreducible k-points) on 32 vCPUs.", "Together these used 55 vCPU-hours."]}}